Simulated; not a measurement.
{"material": "CaAgBi", "space_group": "P6_3/mmc (194)", "method": "Plane-wave PAW DFT in our DFT code, on a perfect, fully ordered crystal, which may really be disordered, or stable only at another pressure or temperature. The main method, r²SCAN, relaxed it at 0 K within its space group, and searched its primitive cell for a lower electronic or magnetic state. Its Fermi surface is in r²SCAN, PBEsol, LAK (the meta-GGA of Lebeda, Aschebrock and Kümmel), HSE06 and r²SCAN with spin–orbit coupling, all from that structure and any moments, with no further search. Spin–orbit coupling is left out unless it's named. The interpolated bands were cut into sheets at a row of energies, for a thermal mean at 295 K, and Chambers's formula was summed over the electrons' semiclassical orbits on them, without magnetic breakdown. Except in any section on phonons, the scattering isn't calculated. Every state is assumed to have either the same mean free path λ or the same relaxation time, whose size then cancels from the weak-field Hall coefficient. In PBEsol the sheets are the program's coarser ones, since the run with the usual ones failed. The Hall tensors for assumed scattering in r²SCAN, PBEsol, LAK, HSE06 and r²SCAN with spin–orbit coupling, at 295 K, and any bands' parts of them, come instead from further runs, in which our own code summed the weak-field limit of Chambers's formula over the sheets' triangles, with no orbits. Those sheets were cut at the usual accuracy.", "definitions": "The Hall tensor R is that of E = (R B) × J, and is negative for electrons. Its mean is a third of its trace. The Hall density is 1/|eR|, from that mean, and counts the carriers only for a single round pocket. ρλ is the resistivity times an equal path, and its mean is that of the mean conductivity. The Hall mobility is the size of the mean R over the mean resistivity, so in an anisotropic metal it mixes directions. It's left out where the anisotropy is extreme, or puts it above the mobility for every choice of axes. The ballistic conductance is per area of the named plane. x lies along a, y in the plane of a and b, and z at right angles to both.", "tests": "Our tests, as shares of a Hall tensor's largest component (or of 0.5e-10 m³/C, if that is more), for assumed scattering: in the main method, finer meshes and sheets moved about 4,000 metals' tensors at 0 K by a median 0.3%, about one in 100 by over 10%, and the worst by 56%. Our own sum over the triangles stands in for the orbits where the usual sheets failed, where ρλ differs over tenfold between directions, or where the tensors at 0 and 295 K lie very far apart. In PBEsol, VASP with BoltzTraP2 repeated 131 cells of up to 8 atoms within a median 2.5% for equal paths and 5% for equal times, though a tenth were over about 20% off, and the worst 73%. The finer settings moved the mean transverse magnetoresistance at 100 T nm by a median 0.3% of itself and up to 20%, where it's over 0.001%. HSE06's k-mesh is twice as coarse as the others', and neither it nor the phonons' meshes were tested.", "lab_check": "Our Hall coefficients missed their lab check, which was fixed beforehand for equal paths. In 15 nonmagnetic compounds at room temperature, two of them silicides and none an aluminide, the main method's differed from the measured ones by a median 59%, with one sign wrong, and 5 of 14 elements' signs were wrong too. For equal times the compounds' differed by 57%, with no sign wrong. With the phonons' own scattering they differed by 39%, with no sign wrong, in the 14 that gave a value. Most of the measurements are of films or were read off figures, and three doubtful ones were left out. Other studies of three of our worst misses, which we looked for only afterwards, differ from those used by up to tenfold and lie nearer to ours, so these figures may overstate our errors up to twofold.", "doubts": ["Dispersion may matter to its structure, and was left out, so any weakly bound layers or chains may lie too far apart.", "Some of these results are doubtful; see the notes after them."], "with_the_phonons'_scattering": "Its phonons weren't calculated, so its stability is unchecked too.", "Hall_coefficient_at_295_K_for_assumed_scattering_1e-10_m3_C": {"r²SCAN": {"equal_mean_free_paths": {"field along a": -337.0, "field along c": -210.0, "mean": -295.0}, "equal_relaxation_times": {"field along a": 421.0, "field along c": 341.0, "mean": 394.0}}, "PBEsol": {"equal_mean_free_paths": {"field along a": -108.0, "field along c": -73.5, "mean": -96.8}, "equal_relaxation_times": {"field along a": 33.9, "field along c": -15.7, "mean": 17.4}}, "LAK": {"equal_mean_free_paths": {"field along a": -360.0, "field along c": 46.5, "mean": -224.0}, "equal_relaxation_times": {"field along a": 669.0, "field along c": 875.0, "mean": 738.0}}, "HSE06": {"equal_mean_free_paths": {"field along a": -961.0, "field along c": -910.0, "mean": -944.0}, "equal_relaxation_times": {"field along a": -1090.0, "field along c": -4390.0, "mean": -2190.0}}, "r²SCAN with spin–orbit coupling": {"equal_mean_free_paths": {"field along a": -153.0, "field along c": -74.1, "mean": -127.0}, "equal_relaxation_times": {"field along a": 14.2, "field along c": 15.5, "mean": 14.7}}}, "its_mean_for_equal_paths": {"sign": "All 5 methods with a value have it negative, though they share that assumption.", "range_across_methods_1e-10_m3_C": 847.0, "as_percent_of_their_mean_size": 250.0, "equal_times_give_the_opposite_sign_in": ["r²SCAN", "PBEsol", "LAK", "r²SCAN with spin–orbit coupling"]}, "from_that_mean": {"HSE06": {"sign": "as of electrons", "Hall_density_1e22_per_cm3": 0.00661, "Hall_density_per_atom": 0.00181, "Hall_mobility_for_each_nm_of_path_cm2_V_s": 5.32}}, "by_band_in_r²SCAN_for_equal_paths": {"about": "The bands near the Fermi level, upwards in energy, but for those with next to no part. Two that a screw axis sticks together on a face of the zone count as one.", "bands": [{"percent_of_the_conductivity": 46.3, "part_of_the_mean_Hall_coefficient_1e-10_m3_C": 343.0}, {"percent_of_the_conductivity": 53.7, "part_of_the_mean_Hall_coefficient_1e-10_m3_C": -638.0}]}, "magnetoresistance": {"about": "The rise of the resistivity in a field, in % and to no finer than 0.001, for equal paths. It depends only on the field times the path. A mean is over fields and currents along x, y and z. These values have no lab check.", "transverse_mean": {"r²SCAN": {"100 T nm": 7.3, "1000 T nm": 280.0}, "PBEsol": {"100 T nm": 4.7, "1000 T nm": 160.0}, "LAK": {"100 T nm": 5.9, "1000 T nm": 280.0}, "HSE06": {"100 T nm": 11.0, "1000 T nm": 450.0}, "r²SCAN with spin–orbit coupling": {"100 T nm": 3.2, "1000 T nm": 140.0}}, "longitudinal_mean": {"r²SCAN": {"100 T nm": 1.3, "1000 T nm": 13.0}, "PBEsol": {"100 T nm": 0.97, "1000 T nm": 12.0}, "LAK": {"100 T nm": 0.92, "1000 T nm": 12.0}, "HSE06": {"100 T nm": 1.1, "1000 T nm": 10.0}, "r²SCAN with spin–orbit coupling": {"100 T nm": 0.63, "1000 T nm": 10.0}}, "in_r²SCAN_at_100_T_nm": {"field along x": {"current along x": 1.5, "current along y": 5.8, "current along z": 6.2}, "field along y": {"current along x": 5.8, "current along y": 1.6, "current along z": 6.3}, "field along z": {"current along x": 9.8, "current along y": 9.8, "current along z": 0.88}}}, "Fermi_surface": {"r²SCAN": {"rho_lambda_1e-16_ohm_m2": {"along a": 348.0, "along c": 1130.0, "mean": 453.0}, "mean_speed_1e5_m_s": 4.02, "ballistic_conductance_1e15_S_m2": {"(0001)": 0.00917, "(10-10)": 0.0192, "(11-20)": 0.0196, "(10-11)": 0.0177}}, "PBEsol": {"rho_lambda_1e-16_ohm_m2": {"along a": 115.0, "along c": 401.0, "mean": 151.0}, "mean_speed_1e5_m_s": 5.09, "ballistic_conductance_1e15_S_m2": {"(0001)": 0.0263, "(10-10)": 0.0578, "(11-20)": 0.059, "(10-11)": 0.0531}}, "LAK": {"rho_lambda_1e-16_ohm_m2": {"along a": 438.0, "along c": 1250.0, "mean": 559.0}, "mean_speed_1e5_m_s": 3.86, "ballistic_conductance_1e15_S_m2": {"(0001)": 0.00805, "(10-10)": 0.0154, "(11-20)": 0.0157, "(10-11)": 0.0142}}, "HSE06": {"rho_lambda_1e-16_ohm_m2": {"along a": 1380.0, "along c": 4120.0, "mean": 1770.0}, "mean_speed_1e5_m_s": 3.56, "ballistic_conductance_1e15_S_m2": {"(0001)": 0.00247, "(10-10)": 0.00488, "(11-20)": 0.00496, "(10-11)": 0.0045}}, "r²SCAN with spin–orbit coupling": {"rho_lambda_1e-16_ohm_m2": {"along a": 127.0, "along c": 432.0, "mean": 166.0}, "mean_speed_1e5_m_s": 4.6, "ballistic_conductance_1e15_S_m2": {"(0001)": 0.0259, "(10-10)": 0.0528, "(11-20)": 0.0539, "(10-11)": 0.0484}}}, "at_0_K": {"Hall_coefficient_1e-10_m3_C": {"r²SCAN": {"equal_mean_free_paths": {"field along a": -635.0, "field along c": -423.0, "mean": -565.0}, "equal_relaxation_times": {"field along a": 463.0, "field along c": 300.0, "mean": 409.0}}, "PBEsol": {"equal_mean_free_paths": {"field along a": -123.0, "field along c": -79.7, "mean": -108.0}, "equal_relaxation_times": {"field along a": 32.3, "field along c": -20.5, "mean": 14.7}}, "LAK": {"equal_mean_free_paths": {"field along a": -807.0, "field along c": -200.0, "mean": -605.0}, "equal_relaxation_times": {"field along a": 794.0, "field along c": 1100.0, "mean": 897.0}}, "HSE06": {"equal_mean_free_paths": {"field along a": -21400.0, "field along c": -16700.0, "mean": -19800.0}, "equal_relaxation_times": {"field along a": -59000.0, "field along c": -86700.0, "mean": -68300.0}}, "r²SCAN with spin–orbit coupling": {"equal_mean_free_paths": {"field along a": -166.0, "field along c": -82.8, "mean": -138.0}, "equal_relaxation_times": {"field along a": 14.5, "field along c": 14.7, "mean": 14.6}}}, "largest_change_of_a_component_with_finer_meshes_and_sheets_in_r²SCAN": {"equal_mean_free_paths": {"1e-10_m3_C": 1.4, "percent_of_the_largest_component": 0.2}, "equal_relaxation_times": {"1e-10_m3_C": 0.95, "percent_of_the_largest_component": 0.2}}}, "copper_calculated_likewise": {"Hall_coefficient_at_295_K_1e-10_m3_C": {"with_the_phonons'_scattering": {"r²SCAN": -0.399, "PBEsol": -0.389, "RPBE": -0.477}, "equal_mean_free_paths": {"r²SCAN": -0.357, "PBEsol": -0.358, "LAK": -0.35, "HSE06": -0.375}, "equal_relaxation_times": {"r²SCAN": -0.452, "PBEsol": -0.453, "LAK": -0.444, "HSE06": -0.472}}, "transverse_magnetoresistance_at_100_T_nm_percent": {"r²SCAN": 0.027, "PBEsol": 0.027, "LAK": 0.027, "HSE06": 0.028}}, "structure_in_r²SCAN": {"conventional_cell": {"lengths_A": [4.8367, 4.8367, 8.0984], "angles_deg": [90.0, 90.0, 120.0]}, "primitive_vectors_A": [[4.8367, 0.0, 0.0], [-2.4183, 4.1887, 0.0], [0.0, 0.0, 8.0984]], "fractional_sites": [["Ca", 0.0, 0.0, 0.0], ["Ca", 0.0, 0.0, 0.5], ["Ag", 0.3333, 0.6667, 0.25], ["Ag", 0.6667, 0.3333, 0.75], ["Bi", 0.3333, 0.6667, 0.75], ["Bi", 0.6667, 0.3333, 0.25]]}, "notes_on_the_results": {"doubts": ["In r²SCAN, PBEsol, LAK, HSE06 and r²SCAN with spin–orbit coupling its Fermi surface is small, so a slight shift of its bands or slight doping could change these values greatly.", "The mean Hall coefficient's sign depends on the scattering: r²SCAN's for equal paths is the opposite of that for equal times, and so may be wrong.", "In r²SCAN its ρλ differs 3.3-fold between directions, so a polycrystal's Hall coefficient can lie far from this mean."]}, "run_times": ["r²SCAN relaxation of the crystal, with a search for lower electronic states, in our DFT code (6 atoms): 57 s on 32 vCPUs (AMD EPYC).", "r²SCAN Fermi sheets at 295 K, with their orbits in a magnetic field, in our DFT code (6 atoms): 95 s on 16 vCPUs (AMD EPYC).", "r²SCAN Fermi sheets at 0 K, with their orbits in a magnetic field, in our DFT code, 2 runs (6 atoms): 12 to 74 s each on 16 vCPUs (AMD EPYC, Intel Xeon).", "PBEsol Fermi sheets at 295 K, with their orbits in a magnetic field, in our DFT code, in which at least one calculation stopped for want of memory: 100 s on 16 vCPUs (Intel Xeon).", "PBEsol Fermi sheets at 295 K, with their orbits in a magnetic field, in our DFT code (6 atoms): 70 s on 16 vCPUs (Intel Xeon).", "PBEsol Fermi sheets at 0 K, with their orbits in a magnetic field, in our DFT code (6 atoms): 40 s on 16 vCPUs (Intel Xeon).", "LAK Fermi sheets at 295 K, with their orbits in a magnetic field, in our DFT code (6 atoms): 30 s on 16 vCPUs (AMD EPYC).", "LAK Fermi sheets at 0 K, with their orbits in a magnetic field, in our DFT code (6 atoms): 28 s on 16 vCPUs (Intel Xeon).", "HSE06 Fermi sheets at 295 K, with their orbits in a magnetic field, in our DFT code (6 atoms): 44 s on 16 vCPUs (AMD EPYC).", "HSE06 Fermi sheets at 0 K, with their orbits in a magnetic field, in our DFT code (6 atoms): 20 s on 16 vCPUs (AMD EPYC).", "r²SCAN with spin–orbit coupling Fermi sheets at 295 K, with their orbits in a magnetic field, in our DFT code (6 atoms): 171 s on 16 vCPUs (AMD EPYC).", "r²SCAN with spin–orbit coupling Fermi sheets at 0 K, with their orbits in a magnetic field, in our DFT code (6 atoms): 94 s on 16 vCPUs (Intel Xeon).", "r²SCAN Fermi sheets at 295 K, for the sum over their triangles, in our DFT code (6 atoms): 72 s on 16 vCPUs (AMD EPYC).", "PBEsol Fermi sheets at 295 K, for the sum over their triangles, in our DFT code (6 atoms): 177 s on 16 vCPUs (Intel Xeon).", "LAK Fermi sheets at 295 K, for the sum over their triangles, in our DFT code (6 atoms): 59 s on 16 vCPUs (Intel Xeon).", "HSE06 Fermi sheets at 295 K, for the sum over their triangles, in our DFT code (6 atoms): 122 s on 16 vCPUs (Intel Xeon).", "r²SCAN with spin–orbit coupling Fermi sheets at 295 K, for the sum over their triangles, in our DFT code (6 atoms): 97 s on 16 vCPUs (AMD EPYC)."]}